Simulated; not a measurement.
{"series": "addition to dangling bonds, as the cover of the other sites changes (reaction: SnCl₂(g) → SnCl₂*; crystal: Si; face: (001)-2×1; at the two atoms of one dimer (bare Si and bare Si))", "what_changes": "the cover of the other sites", "about": "These values are gathered from the members' own records, and the series may have further members that aren't given here. A pair of members is compared in the methods that have both. The methods disagree on it if two put it in opposite orders, each by more than any stated margin, and it's otherwise too close to tell if one is within that margin. Signs are counted likewise. A percentage is null where the mean size is within the margin. Agreement between methods doesn't show that they're right.", "quantities": [{"quantity": "the reaction energy, in eV", "methods_and_checks": ["Plane-wave PAW DFT on slabs in VASP 6.6.1, with no zero-point terms. A learned potential proposed the structures, r²SCAN+rVV10 converged them, and any other method is a single point on those. This sort of step missed our check against measurements. Against the measured activation energy of acetylene's sticking on Si(001), with zero-point terms added and the lowest of our mechanisms, r²SCAN+rVV10 was 0.50 eV too low (311% of its size). On the same structures the error was 0.48 eV (302%) in HSE06-D3(BJ), 0.41 eV (255%) in rev-vdW-DF2, 0.01 eV (6%) in RPBE. An apparent activation energy of sticking is only a rough measure of the saddle's energy from the gas. These checks, and any counts of repeated searches, are from calculations in our DFT code, another code. On our DFT code's structures for 81 cases, VASP's barriers and energies differed from that code's by a mean 0.016 eV in r²SCAN+rVV10 (1.4% of their mean size), by 0.009 eV or less in HSE06-D3(BJ) and RPBE (under 1%), and by 0.031 eV in rev-vdW-DF2 (3%). In the 38 quickest of 64 cases that were repeated whole, r²SCAN+rVV10's values differed by a median 0.013 eV (1%). But three of those searches ended with another path or site, and had values up to fourfold, or 1.5 eV, apart. RPBE has no dispersion term, so can put a state that dispersion binds, as it does a large adsorbed molecule, far too high. The methods' agreement is therefore also counted without it. A value “on a cluster” is a hybrid's on the slab, corrected to the named method on a cluster that is cut from it, and so isn't independent of that hybrid's."], "members": [{"member": "Cl", "r²SCAN+rVV10": -1.35, "HSE06-D3(BJ)": -1.42, "rev-vdW-DF2": -1.01, "RPBE": -0.23, "ωB97M-V on a cluster": -1.16}, {"member": "H", "r²SCAN+rVV10": -1.57, "HSE06-D3(BJ)": -1.65, "rev-vdW-DF2": -1.25, "RPBE": -0.68, "ωB97M-V on a cluster": -1.4}], "agreement": {"margin": 0.03, "all methods but RPBE and ωB97M-V on a cluster": {"on_each_member's_sign": {"agree": 2, "disagree": 0}, "on_each_pair's_order": {"agree": 1, "disagree": 0}}, "all methods": {"on_each_member's_sign": {"agree": 2, "disagree": 0}, "on_each_pair's_order": {"agree": 1, "disagree": 0}}, "HSE06-D3(BJ) against r²SCAN+rVV10": {"on_each_member's_sign": {"agree": 2, "disagree": 0}, "on_each_pair's_order": {"agree": 1, "disagree": 0}, "mean_difference": -0.075, "mean_absolute_difference_as_percent_of_the_mean_size": 5.1, "mean_absolute_difference_in_changes_between_members_as_percent_of_their_mean_size": 4.5}, "rev-vdW-DF2 against r²SCAN+rVV10": {"on_each_member's_sign": {"agree": 2, "disagree": 0}, "on_each_pair's_order": {"agree": 1, "disagree": 0}, "mean_difference": 0.33, "mean_absolute_difference_as_percent_of_the_mean_size": 22.6, "mean_absolute_difference_in_changes_between_members_as_percent_of_their_mean_size": 9.1}, "RPBE against r²SCAN+rVV10": {"on_each_member's_sign": {"agree": 2, "disagree": 0}, "on_each_pair's_order": {"agree": 1, "disagree": 0}, "mean_difference": 1.01, "mean_absolute_difference_as_percent_of_the_mean_size": 68.8, "mean_absolute_difference_in_changes_between_members_as_percent_of_their_mean_size": 104.5}, "ωB97M-V on a cluster against r²SCAN+rVV10": {"on_each_member's_sign": {"agree": 2, "disagree": 0}, "on_each_pair's_order": {"agree": 1, "disagree": 0}, "mean_difference": 0.18, "mean_absolute_difference_as_percent_of_the_mean_size": 12.3, "mean_absolute_difference_in_changes_between_members_as_percent_of_their_mean_size": 9.1}}}]}